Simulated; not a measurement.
{"formula": "Ta6VOs", "space_group": "I4/mmm", "property": "relaxed structure and formation energy", "method": {"name": "r²SCAN", "program": "our DFT code", "known_error": "On magnetic metals in our tests, it missed measured formation enthalpies by 0.08 eV per atom and volumes by 2% on average. Its competing phases and elements may have used any of our builds. Put on one zero, their energies agreed within 0.13 meV per atom in nine of ten, but about one magnetic run in fifty ended in another state."}, "notes": ["A learned potential took the relaxation's first steps, and DFT finished it. No distortion of lower symmetry was looked for, except any that an order of spins or orbitals brings, so the crystal may be unstable against one.", "The values with spin–orbit coupling rest on a further run, with no atom moved and the spins started along c. All the others leave it out. In our tests on six compounds, our DFT code and VASP differed by 0.01 eV per atom on average in the coupling's effect on the formation energy.", "The hull is built from a list of measured and predicted phases of these elements, in the same method. Most of those were relaxed by a learned potential and then loosely by DFT, which in a few left the potential's cell as it was.", "In our tests the cohesive energies of 22 transition metals missed by 0.4 eV per atom on average, and a compound carries its elements' errors in proportion.", "The states at the Fermi level are averaged over about 0.1 eV.", "A label such as Ta1 counts that element's sites, in the structure's order.", "The formation energy is relative to bcc Ta, bcc V and hcp Os.", "Our list of phases has no other structure of this formula, so none was compared.", "r²SCAN can give a metal moments that are too large, or that the real one lacks, and can choose the wrong order."], "caution": "Some of these results are doubtful; see the notes after them.", "structure": {"cell": {"a": 4.552, "c": 13.05}, "sites": [["Ta", "4e", 0, 0, 0.2469], ["Ta", "8g", 0, 0.5, 0.1192], ["V", "2a", 0, 0, 0], ["Os", "2b", 0, 0, 0.5]], "relaxed_in": "r²SCAN", "before_relaxation": {"source": "a calculated one from the Alexandria database", "space_group": "I4/mmm", "cell": {"a": 4.567, "c": 13.1}, "sites": [["Ta", "4e", 0, 0, 0.2464], ["Ta", "8g", 0, 0.5, 0.1195], ["V", "2a", 0, 0, 0], ["Os", "2b", 0, 0, 0.5]]}}, "values": {"formation_energy_eV_per_atom": -0.202, "energy_above_hull_meV_per_atom": 19, "cohesive_energy_eV_per_atom": 7.77, "band_gap_eV": 0.0, "states_at_fermi_level_per_eV_per_atom": 0.76, "unenhanced_sommerfeld_coefficient_mJ_per_K2_per_mol_of_atoms": 1.78, "density_g_per_cm3": 16.29, "volume_Å3_per_atom": 16.9, "magnetic_order": "ferromagnetic", "kind_of_order_is_decided_in_this_method": false, "net_moment_μB_per_formula_unit": 1.09, "formation_energy_with_spin_orbit_eV_per_atom": -0.213, "band_gap_with_spin_orbit_eV": 0.0, "states_at_fermi_level_with_spin_orbit_per_eV_per_atom": 0.77, "dimensions_of_bonding": 3, "is_polar": false, "nearest_neighbours_Å": {"Ta–Os": 2.76, "Ta–V": 2.76, "Ta–Ta": 2.82}, "neighbours": {"Ta1": "12 Ta (4 at 2.82, 4 at 2.87 and 4 at 3.22 Å), 1 V at 3.22 Å and 1 Os at 3.30 Å", "Ta2": "2 V at 2.76 Å, 2 Os at 2.76 Å and 10 Ta at 2.82 to 3.41 Å", "V": "10 Ta (8 at 2.76 and 2 at 3.22 Å) and 4 Os at 3.22 Å", "Os": "10 Ta (8 at 2.76 and 2 at 3.30 Å) and 4 V at 3.22 Å"}, "lowest_mixture_of_other_formulas": [{"formula": "Ta", "space_group": "P-42_1m", "share_of_atoms": 0.417, "formation_energy_eV_per_atom": -0.01, "lies_below_the_elements_reference": true, "structure_is_from": "the Materials Project"}, {"formula": "Ta3Os", "space_group": "Pm-3n", "share_of_atoms": 0.333, "formation_energy_eV_per_atom": -0.374, "structure_is_by_analogy": true}, {"formula": "Ta2V3Os", "space_group": "R-3m", "share_of_atoms": 0.25, "formation_energy_eV_per_atom": -0.37, "structure_is_from": "Alexandria"}], "energy_above_that_mixture_meV_per_atom": 19}, "notes_on_the_results": {"notes": ["The relaxed crystal is itself among the listed phases, one from Alexandria.", "The magnetic order is undecided, since the lowest states are too close to rank with confidence."]}, "run_times": {"relaxation_and_ground_state": ["The learned potential PET-OMat, first guess at the structure, which DFT may not use (8 atoms): 10 s on 4 vCPUs (AMD EPYC).", "Our DFT code, r²SCAN single point, 8 runs: from 11 s (8 atoms, 243 k-points, light settings) to 39 s (8 atoms, 800 k-points, spin-polarised) on 4 vCPUs (Intel Xeon), summing to 2.8 min.", "Our DFT code, r²SCAN single point, 7 runs (spin-polarised): from 10 s (8 atoms, 1,024 k-points) to 2.1 min (32 atoms, 256 k-points) on 16 vCPUs, summing to 5.6 min.", "Our DFT code, r²SCAN relaxation, 6 runs (spin-polarised): from 11 s (8 atoms, 256 k-points, 5 steps) to 5.7 min (32 atoms, 256 k-points, 5 steps) on 16 vCPUs (Intel Xeon), summing to 12 min.", "Our DFT code, r²SCAN single point with band energies (8 atoms, 1,024 k-points, bands at 153 k-points, spin-polarised): 33 s on 16 vCPUs (Intel Xeon).", "Our DFT code, r²SCAN single point with density of states (8 atoms, 147 k-points, 1,176-point k-mesh for the density of states, spin-polarised): 11 s on 16 vCPUs (Intel Xeon).", "Our DFT code, r²SCAN+SOC single point with density of states (8 atoms, 147 k-points, 1,176-point k-mesh for the density of states): 29 s on 16 vCPUs (Intel Xeon).", "Together these used 5.2 vCPU-hours."]}}